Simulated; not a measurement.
{"formula": "CaHf4(PO4)6", "space_group": "R-3", "property": "lattice thermal conductivity", "of": {"temperature_K": 600}, "method": {"name": "the phonons' Boltzmann equation with three-phonon, four-phonon and isotope scattering, and wave-like tunnelling between branches, on forces from r²SCAN", "program": "The DFT code, phono3py 4.13 and FourPhonon 1.3, with our own scripts for the force constants", "known_error": "In our tests near 300 K, some in PBEsol, crystals that were too anharmonic for this method or had imaginary modes came out at 0.3 to 4 times the measured value."}, "notes": ["The crystal is taken as perfectly ordered, and any mixing of its elements on one kind of site, as in a solid solution, would usually lower the conductivity, and greatly if their masses differ widely.", "An element's sites are numbered in the order in which the structure lists them.", "Wavevectors q are in the reciprocal axes of the conventional cell.", "The values leave out spin–orbit coupling.", "The remaining notes are on the crystal's structure and ground state.", "The gap in r²SCAN is typically 20 to 30% too narrow, by our tests."], "caution": "Some of these results are doubtful; see the notes after them.", "values": {"conductivity_W_per_m_K": null}, "structure": {"cell": {"a": 8.798, "c": 22.595}, "sites": [["Ca", "3a", 0, 0, 0], ["Hf", "6c", 0, 0, 0.1482], ["Hf", "6c", 0, 0, 0.3602], ["P", "18f", 0.0096, 0.2923, 0.7474], ["O", "18f", 0.0064, 0.1958, 0.8043], ["O", "18f", 0.0097, 0.8282, 0.9162], ["O", "18f", 0.0438, 0.2131, 0.4088], ["O", "18f", 0.0456, 0.2099, 0.6938]], "relaxed_in": "r²SCAN", "starting_structure": "a guess, made by putting other elements into another crystal's structure, and relaxing or resizing it with learned potentials"}, "ground_state": {"method": "r²SCAN", "program": "dft", "energy_above_hull_meV_per_atom": 0, "magnetic_order": "none"}, "notes_on_the_results": {"notes": ["The conductivity isn't settled, since the calculation gives its phonons a mean width of 14.4% of their frequencies, which is too wide for the method, whose limit is 8%. That width may be the method's error, since the crystal has stiff bonds, with phonons up to 1254 cm⁻¹, and where such bonds swing, as in a molecular ion, this method can overstate four-phonon scattering. Without four-phonon scattering, whose calculated rates are unsure once they are so high, the mean width would be 5.3%. The fitted force constants give no imaginary phonon.", "The solution itself came to 0.90 W/(m K), as a mean over directions. That and the figures below may be far off, and count as no values. In our tests, crystals that were too anharmonic mostly came out at 0.4 to 0.9 times their measured conductivities, but CuI at 4 times. The force constants were fitted to the forces in 48 randomly displaced supercells, with Born charges found by perturbation theory with r²SCAN.", "By direction, the solution came to 0.94 W/(m K) in the plane of a and b, and 0.82 along c.", "The heat capacity is 2.47 MJ/(m³ K). In displacements as large as classical thermal motion's, the cubic forces are 18% of the harmonic ones. The strongest bonds set that figure, which says little of a loosely held atom. Over all the modes, most of which carry little heat, the phonons' widths are on average 14.4% of their frequencies, and would be 5.3% without four-phonon scattering. Four-phonon collisions make 51% of the scattering of those that carry the heat.", "Half of the heat is carried by phonons below 54 cm⁻¹, and nine tenths below 349, in a spectrum that reaches 1254 and whose widest gap runs from 660 to 973. Half is carried by free paths of over 1.2 nm, in modes that hold 0.52% of the heat capacity. Half is carried by phonons that are faster than 2.6 km/s, and half by those that live longer than 0.66 ps. These medians follow whichever modes still carry the heat, so more scattering can raise them.", "By frequency, in steps of 50 cm⁻¹ from zero, the shares of the heat are 48, 19, 11, 6, 2, 2, 2, 4 and 1%, with 5% above 450. By branch, counted from the lowest at each wavevector, the first 6 carry 29, 18, 4, 4, 2 and 1%, and the other 99 together 43%.", "These are the 8 modes with the largest shares of the heat on this mesh of 225 wavevectors, each with its number of equivalent wavevectors, its frequency, speed and lifetime, and their joint share: branch 1 at q = (1/5, 0, 0), ×6, 30 cm⁻¹, 3.5 km/s, 3.7 ps, 9.9%; branch 2 at q = (0, 1/5, 1/3), ×6, 30 cm⁻¹, 2.8 km/s, 5.0 ps, 6.8%; branch 1 at q = (1/5, 0, 1/3), ×6, 32 cm⁻¹, 3.5 km/s, 2.7 ps, 6.0%; branch 1 at q = (0, 1/5, 1/3), ×6, 29 cm⁻¹, 3.2 km/s, 2.4 ps, 4.5%; branch 2 at q = (0, 0, 1/3), ×2, 18 cm⁻¹, 3.7 km/s, 6.8 ps, 3.8%; branch 1 at q = (0, 0, 1/3), ×2, 18 cm⁻¹, 3.7 km/s, 6.8 ps, 3.8%; branch 2 at q = (1/5, 0, 1/3), ×6, 38 cm⁻¹, 3.5 km/s, 1.5 ps, 3.2%; branch 2 at q = (1/5, 0, 0), ×6, 32 cm⁻¹, 3.3 km/s, 0.81 ps, 1.9%. The modes nearest Γ also stand for the longer waves that the mesh misses, so their shares, and those of the lowest frequencies, depend on the mesh. The four-phonon rates are sampled at random, so the lifetime and share of a mode that is scattered mostly that way can be far off.", "It would be 45% higher without four-phonon scattering, the same with one isotope of each element, and the same by relaxation times. Tunnelling between modes gives 77% of it, or 0.69 W/(m K), which is left out of the shares of the heat above. Our own correction for the longest sound waves, which phono3py's mesh samples poorly, gives 3% of the conductivity. In grains of 100 nm, whose walls scatter every phonon, it is 0.89 W/(m K), or 99% as much. That includes 0.69 W/(m K) of tunnelling, which was calculated again with the walls' scattering added to the modes' widths. Of the heat in those grains, tunnelling aside, half is carried below 62 cm⁻¹ and nine tenths below 352, and the lowest three branches carry 47%. With tunnelling, the conductivity within such a grain is 0.93 W/(m K) along a, 0.93 along b and 0.80 along c. Tunnelling isn't calculated again for the mean values without four-phonon scattering and with one isotope of each element, but is held at 0.69 W/(m K).", "By the fitted force constants, the lowest optical mode at Γ is 59 cm⁻¹, with 76% of its kinetic energy on O (38% on O4 and 19% on O1) and 21% on Hf (12% on Hf2); and the lowest mode of the waves that double the cell, at q = (1/2, 0, 1/2), is 44 cm⁻¹, with 48% of its kinetic energy on O (15% on O4 and 14% on O1) and 36% on Hf (27% on Hf2). A mode can be low because its atoms are heavy, so these shares needn't show which atom is held most loosely.", "At 600 K its phonons are strongly damped. Heat then also shifts their frequencies, which is left out, and can change the value by a third or more. The widths and the four-phonon share may be too high, and the conductivity too low, since the crystal has stiff bonds, with phonons up to 1254 cm⁻¹, and where such bonds swing, as in a molecular ion, this method can overstate four-phonon scattering.", "A separate calculation of its harmonic spectrum, by frozen waves, found no imaginary mode at its own wavevectors."]}, "run_times": {"this_property": ["Drawing of randomly displaced supercells: 4 s on 4 vCPUs (AMD EPYC).", "r²SCAN single point, 52 runs: from 9 s (105 atoms, 2 k-points) to 47 s (175 atoms, 4 k-points) on 16 vCPUs (AMD EPYC), summing to 21 min.", "r²SCAN DFPT permittivity and Born charges with their ground state (35 atoms, 25 k-points, further k-points of its own for the field's response): 26 s on 16 vCPUs (AMD EPYC).", "phono3py and FourPhonon, phonon Boltzmann transport with three-phonon scattering and randomly sampled four-phonon processes, after a fit of force constants to given forces (35 atoms, 225 three-phonon q-points): 7.7 min on 16 vCPUs (Intel Xeon).", "Together these used 7.9 vCPU-hours."]}}